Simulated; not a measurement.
{"formula": "ScFeGe", "space_group": "P4/nmm", "property": "orbital make-up of the electronic states", "method": {"name": "r²SCAN, with Löwdin's projections of the states", "program": "our DFT code", "known_error": "In our tests on 61 crystals, our DFT code and VASP agreed within 0.05 eV on a centre and 1 point on a share nine times in ten, but another choice of orbitals often changes a share by 10 to 60% of itself, and typically moves a centre by 0.1 eV, or by 0.3 for an early metal's d and 0.7 for a metal's p."}, "notes": ["Our DFT code projects the states on free atoms' orbitals, made orthogonal by Löwdin's method, and our own script averages over energy, so counts and shares are approximate.", "A shell's centre is the mean energy of the middle 80% of its filled states, over all its element's atoms, and its marks are the means around their 10% and 90% points. Its count includes its share of the bonds, so a formally empty shell has one too.", "Energies are from the Fermi level, and states are counted down to −12 eV, or −17 for Sc 3d, Ge 4s and Ge 4p. A shell may have gaps between its marks, so its centre is a mean and needn't be a level. Weight in a distant band can pull a mark far out, and the centre too.", "Densities of states are of both spins, and are converged to about 5%, except beside narrow peaks and in dips. Those at the Fermi level are averaged over about 0.1 eV, so beside a steep edge they take in its tail.", "The rest of the states lies in shells that aren't named, such as most elements' outer s, or in no orbital, as between the atoms. Most metals' empty p shells aren't projected on, so their neighbours' counts and shares take in part of that weight.", "The d shell of Sc is wide enough to take in part of the neighbours' states, so its weight in the filled states and at the Fermi level can be too high.", "The remaining notes are on the crystal's structure and ground state.", "r²SCAN puts the magnetic metals Cr, Fe and Co too low in energy beside many of their compounds, so one that has been made can seem unstable, most of all where that element is among its competing phases.", "r²SCAN can give a metal moments that are too large, or that the real one lacks, and can choose the wrong order."], "caution": "The crystal's structure or ground state is in some doubt; see the notes after the results.", "structure": {"origin_choice": 2, "cell": {"a": 3.808, "c": 6.876}, "sites": [["Sc", "2c", 0.25, 0.25, 0.3349], ["Fe", "2a", 0.75, 0.25, 0], ["Ge", "2c", 0.25, 0.25, 0.7507]], "relaxed_in": "r²SCAN", "starting_structure": "a calculated one from the Alexandria database"}, "values": {"filled_shells": {"Sc 3d": {"electrons_per_atom": 1.9, "centre_eV": -1.93, "lower_mark_eV": -6.1, "upper_mark_eV": -0.3}, "Fe 3d": {"electrons_per_atom": 6.7, "centre_eV": -2.86, "lower_mark_eV": -4.5, "upper_mark_eV": -0.9}, "Ge 4s": {"electrons_per_atom": 1.4, "centre_eV": -9.11, "lower_mark_eV": -10.1, "upper_mark_eV": -5.8}, "Ge 4p": {"electrons_per_atom": 3.5, "centre_eV": -2.93, "lower_mark_eV": -5.0, "upper_mark_eV": -0.9}}, "states_at_the_fermi_level_per_eV_per_atom": 0.53, "mean_states_per_eV_per_atom_in_ranges_from_the_fermi_level": {"−1.5 to 0 eV": 0.76, "−0.3 to 0 eV": 0.41, "0 to 0.3 eV": 0.64, "0 to 1.5 eV": 0.74}, "shares_at_the_fermi_level_percent": {"Sc 3d": 52, "Fe 3d": 35, "Ge 4p": 7, "the rest": 6}, "states_at_the_fermi_level_per_eV_per_atom_of_its_element": {"Sc 3d": 0.82, "Fe 3d": 0.56, "Ge 4s": 0.004, "Ge 4p": 0.11}}, "ground_state": {"method": "r²SCAN", "program": "our DFT code", "energy_above_hull_meV_per_atom": 4, "magnetic_order": "antiferromagnetic", "kind_of_order_is_decided_in_this_method": false}, "notes_on_the_results": {"notes": ["Within 1.5 eV of the Fermi level the density of states, per eV and atom and averaged over about 0.1 eV, is highest (1.30) at −1.05 eV. It stays above half of that from −1.63 to −0.48 eV, which reaches beyond those 1.5 eV. Within 1.5 eV of the Fermi level it is lowest (0.34) at −0.25 eV.", "The remaining notes are on the crystal's structure and ground state.", "The magnetic order is undecided, since the lowest states are too close to rank with confidence."]}, "run_times": {"this_property": ["Our DFT code, r²SCAN single point with density of states (24 atoms, 243 k-points, 867-point k-mesh for the density of states, spin-polarised): 3.4 min on 16 vCPUs (Intel Xeon)."]}}